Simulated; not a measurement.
{"formula": "Mn3WO6", "space_group": "R-3", "property": "shifts of the vibrations at Γ with pressure", "method": {"name": "harmonic modes at Γ, from force constants by displacements in r²SCAN+U, in cells with 2% less and more volume, with the shape and atoms relaxed, in the same magnetic order", "program": "The DFT code, with our own scripts for the modes and their slopes", "known_error": "We haven't tested a magnet's slopes against measurement, but in 14 insulators without moments, half of 62 measured slopes, all under 10 cm⁻¹ per GPa, were met within 0.4."}, "notes": ["A Grüneisen parameter is −d ln ν/d ln V, and a slope is that times the frequency over the bulk modulus, both at zero pressure and 0 K.", "In our tests, two codes' Grüneisen parameters differed by up to 0.15 for lines above 170 cm⁻¹, and mostly by up to 0.4 for those from 90 to 150, and none under 90 was compared. For a line near 90 cm⁻¹ that pressure softens fast, they were −5.9 and −4.4.", "Polar modes are taken at their transverse frequencies.", "The magnetic order lowers the symmetry, and so splits some lines. Their means are given.", "The values leave out spin–orbit coupling.", "The remaining notes are on the crystal's structure and ground state.", "In our tests on oxides of divalent Mn or Ni, the gap in r²SCAN with a U was mostly too narrow, by up to 1.8 eV.", "r²SCAN+U can choose the wrong magnetic order, or give one to a crystal that really has none."], "caution": "The crystal's structure or ground state is in some doubt; see the notes after the results.", "values": {"highest_mode_slope_cm-1_per_GPa": 2.6, "highest_mode_gruneisen_parameter": 0.44, "least_gruneisen_parameter_of_modes_from_50_cm-1": 0.32, "modes": [{"frequency_cm-1": 75, "symmetry": "Eu", "allowed_in": "infrared", "gruneisen_parameter": 3.6, "slope_cm-1_per_GPa": 2.0, "kinetic_energy_and_motion": "W 54%, Mn 36%"}, {"frequency_cm-1": 87, "symmetry": "Au", "allowed_in": "infrared", "gruneisen_parameter": 0.9, "slope_cm-1_per_GPa": 0.6, "kinetic_energy_and_motion": "W 52%, Mn 43%"}, {"frequency_cm-1": 118, "symmetry": "Eu", "allowed_in": "infrared", "gruneisen_parameter": 1.1, "slope_cm-1_per_GPa": 1.0, "kinetic_energy_and_motion": "Mn 78%, O 16%"}, {"frequency_cm-1": 136, "symmetry": "Eg", "allowed_in": "Raman", "gruneisen_parameter": 5.7, "slope_cm-1_per_GPa": 5.7, "kinetic_energy_and_motion": "Mn 73%, O 27%"}, {"frequency_cm-1": 148, "symmetry": "Au", "allowed_in": "infrared", "gruneisen_parameter": 1.2, "slope_cm-1_per_GPa": 1.3, "kinetic_energy_and_motion": "Mn 81%"}, {"frequency_cm-1": 163, "symmetry": "Ag", "allowed_in": "Raman", "gruneisen_parameter": 1.7, "slope_cm-1_per_GPa": 2.0, "kinetic_energy_and_motion": "Mn 86%"}, {"frequency_cm-1": 164, "symmetry": "Ag", "allowed_in": "Raman", "gruneisen_parameter": 2.8, "slope_cm-1_per_GPa": 3.3, "kinetic_energy_and_motion": "Mn 94%"}, {"frequency_cm-1": 171, "symmetry": "Eu", "allowed_in": "infrared", "gruneisen_parameter": 3.73, "slope_cm-1_per_GPa": 4.7, "kinetic_energy_and_motion": "O 46%, Mn 36%, W 19%"}, {"frequency_cm-1": 179, "symmetry": "Eg", "allowed_in": "Raman", "gruneisen_parameter": 1.6, "slope_cm-1_per_GPa": 2.1, "kinetic_energy_and_motion": "Mn 71%, O 29%"}, {"frequency_cm-1": 179, "symmetry": "Au", "allowed_in": "infrared", "gruneisen_parameter": 2.18, "slope_cm-1_per_GPa": 2.9, "kinetic_energy_and_motion": "O 54%, Mn 27%, W 19%"}, {"frequency_cm-1": 197, "symmetry": "Eg", "allowed_in": "Raman", "gruneisen_parameter": 2.02, "slope_cm-1_per_GPa": 2.9, "kinetic_energy_and_motion": "O 75%, Mn 25%"}, {"frequency_cm-1": 202, "symmetry": "Au", "allowed_in": "infrared", "gruneisen_parameter": 1.28, "slope_cm-1_per_GPa": 1.9, "kinetic_energy_and_motion": "Mn 46%, W 31%, O 22%"}, {"frequency_cm-1": 216, "symmetry": "Ag", "allowed_in": "Raman", "gruneisen_parameter": 0.94, "slope_cm-1_per_GPa": 1.5, "kinetic_energy_and_motion": "O 83%, Mn 17%"}, {"frequency_cm-1": 218, "symmetry": "Eu", "allowed_in": "infrared", "gruneisen_parameter": 1.49, "slope_cm-1_per_GPa": 2.4, "kinetic_energy_and_motion": "Mn 50%, W 29%, O 21%"}, {"frequency_cm-1": 231, "symmetry": "Eg", "allowed_in": "Raman", "gruneisen_parameter": 1.85, "slope_cm-1_per_GPa": 3.1, "kinetic_energy_and_motion": "Mn 61%, O 39%"}, {"frequency_cm-1": 232, "symmetry": "Ag", "allowed_in": "Raman", "gruneisen_parameter": 1.92, "slope_cm-1_per_GPa": 3.3, "kinetic_energy_and_motion": "Mn 63%, O 37%"}, {"frequency_cm-1": 234, "symmetry": "Au", "allowed_in": "infrared", "gruneisen_parameter": 1.95, "slope_cm-1_per_GPa": 3.3, "kinetic_energy_and_motion": "O 84%"}, {"frequency_cm-1": 253, "symmetry": "Ag", "allowed_in": "Raman", "gruneisen_parameter": 1.74, "slope_cm-1_per_GPa": 3.2, "kinetic_energy_and_motion": "O 65%, Mn 35%"}, {"frequency_cm-1": 253, "symmetry": "Eu", "allowed_in": "infrared", "gruneisen_parameter": 1.41, "slope_cm-1_per_GPa": 2.6, "kinetic_energy_and_motion": "O 66%, Mn 24%"}, {"frequency_cm-1": 261, "symmetry": "Eg", "allowed_in": "Raman", "gruneisen_parameter": 1.24, "slope_cm-1_per_GPa": 2.4, "kinetic_energy_and_motion": "Mn 66%, O 34%"}, {"frequency_cm-1": 278, "symmetry": "Au", "allowed_in": "infrared", "gruneisen_parameter": 2.62, "slope_cm-1_per_GPa": 5.3, "kinetic_energy_and_motion": "O 83%, Mn 16%"}, {"frequency_cm-1": 294, "symmetry": "Eu", "allowed_in": "infrared", "gruneisen_parameter": 0.71, "slope_cm-1_per_GPa": 1.5, "kinetic_energy_and_motion": "O 71%, Mn 17%"}, {"frequency_cm-1": 317, "symmetry": "Au", "allowed_in": "infrared", "gruneisen_parameter": 1.17, "slope_cm-1_per_GPa": 2.7, "kinetic_energy_and_motion": "O 52%, Mn 25%, W 23%"}, {"frequency_cm-1": 319, "symmetry": "Eu", "allowed_in": "infrared", "gruneisen_parameter": 1.19, "slope_cm-1_per_GPa": 2.8, "kinetic_energy_and_motion": "O 76%"}, {"frequency_cm-1": 376, "symmetry": "Eu", "allowed_in": "infrared", "gruneisen_parameter": 1.11, "slope_cm-1_per_GPa": 3.1, "kinetic_energy_and_motion": "O 83%"}, {"frequency_cm-1": 410, "symmetry": "Au", "allowed_in": "infrared", "gruneisen_parameter": 0.32, "slope_cm-1_per_GPa": 1.0, "kinetic_energy_and_motion": "O 87%"}, {"frequency_cm-1": 415, "symmetry": "Eg", "allowed_in": "Raman", "gruneisen_parameter": 0.58, "slope_cm-1_per_GPa": 1.8, "kinetic_energy_and_motion": "O 99%"}, {"frequency_cm-1": 423, "symmetry": "Ag", "allowed_in": "Raman", "gruneisen_parameter": 0.91, "slope_cm-1_per_GPa": 2.8, "kinetic_energy_and_motion": "O 98%"}, {"frequency_cm-1": 429, "symmetry": "Ag", "allowed_in": "Raman", "gruneisen_parameter": 0.63, "slope_cm-1_per_GPa": 2.0, "kinetic_energy_and_motion": "O 98%"}, {"frequency_cm-1": 456, "symmetry": "Eg", "allowed_in": "Raman", "gruneisen_parameter": 0.97, "slope_cm-1_per_GPa": 3.3, "kinetic_energy_and_motion": "O 98%"}, {"frequency_cm-1": 517, "symmetry": "Au", "allowed_in": "infrared", "gruneisen_parameter": 1.43, "slope_cm-1_per_GPa": 5.4, "kinetic_energy_and_motion": "O 91%; stretches W–O"}, {"frequency_cm-1": 555, "symmetry": "Eu", "allowed_in": "infrared", "gruneisen_parameter": 1.33, "slope_cm-1_per_GPa": 5.4, "kinetic_energy_and_motion": "O 95%; stretches W–O"}, {"frequency_cm-1": 598, "symmetry": "Eu", "allowed_in": "infrared", "gruneisen_parameter": 1.2, "slope_cm-1_per_GPa": 5.2, "kinetic_energy_and_motion": "O 95%; stretches W–O"}, {"frequency_cm-1": 611, "symmetry": "Au", "allowed_in": "infrared", "gruneisen_parameter": 1.21, "slope_cm-1_per_GPa": 5.4, "kinetic_energy_and_motion": "O 97%; stretches W–O"}, {"frequency_cm-1": 624, "symmetry": "Eg", "allowed_in": "Raman", "gruneisen_parameter": 1.07, "slope_cm-1_per_GPa": 4.9, "kinetic_energy_and_motion": "O 100%; stretches W–O"}, {"frequency_cm-1": 679, "symmetry": "Eg", "allowed_in": "Raman", "gruneisen_parameter": 0.81, "slope_cm-1_per_GPa": 4.0, "kinetic_energy_and_motion": "O 100%; stretches W–O"}, {"frequency_cm-1": 801, "symmetry": "Ag", "allowed_in": "Raman", "gruneisen_parameter": 0.61, "slope_cm-1_per_GPa": 3.6, "kinetic_energy_and_motion": "O 100%; stretches W–O"}, {"frequency_cm-1": 807, "symmetry": "Ag", "allowed_in": "Raman", "gruneisen_parameter": 0.44, "slope_cm-1_per_GPa": 2.6, "kinetic_energy_and_motion": "O 100%; stretches W–O"}], "bulk_modulus_GPa": 136, "percent_change_of_axes_for_1_percent_of_volume": {"a": 0.26, "c": 0.47}}, "structure": {"cell": {"a": 8.89, "c": 10.475}, "sites": [["Mn", "18f", 0.039, 0.2684, 0.2103], ["W", "3a", 0, 0, 0], ["W", "3b", 0, 0, 0.5], ["O", "18f", 0.0194, 0.1817, 0.8893], ["O", "18f", 0.0257, 0.1929, 0.3996]], "relaxed_in": "r²SCAN+U (U = 1.7 eV on Mn and 3 eV on W)", "starting_structure": "a measured one from the Crystallography Open Database"}, "ground_state": {"method": "r²SCAN+U", "program": "dft", "energy_above_hull_meV_per_atom": 14, "magnetic_order": "ferrimagnetic", "kind_of_order_is_decided_in_this_method": false}, "notes_on_the_results": {"notes": ["A separate calculation of its harmonic spectrum, by frozen waves, found no imaginary mode at its own wavevectors.", "The remaining notes are on the crystal's structure and ground state.", "The magnetic order is undecided, since the lowest states are too close to rank with confidence.", "The gap depends on the order: in r²SCAN+U and on the same k-points, another state, with opposed spins and no net moment, has a gap that is 0.32 eV wider."]}, "run_times": {"this_property": ["r²SCAN+U relaxation in a fixed cell, 9 runs (20 atoms, 168 k-points, spin-polarised): from 30 s (2 steps) to 1.7 min (5 steps) on 16 vCPUs (AMD EPYC), summing to 9.4 min.", "r²SCAN+U finite-difference Γ-point phonons with their ground state, 3 runs (20 atoms, 72 k-points, spin-polarised): 11 to 15 min each on 16 vCPUs (AMD EPYC), summing to 39 min.", "Together these used 13 vCPU-hours."]}}